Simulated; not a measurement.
{"formula": "Gd2SiO4(CO3)", "space_group": "P-1", "property": "electric field gradients and quadrupole couplings", "method": {"name": "r²SCAN", "program": "dft", "known_error": "In our tests on 74 crystals, none a known magnet or with a U, 83 quadrupole couplings lay typically 10% from the measured ones, but small ones can be far off, and in four salts with nearly degenerate d orbitals Fe's Mössbauer splittings were mostly 1.6 to 3 times too large."}, "notes": ["The gradients are for atoms at rest. Vzz is the tensor's principal value of largest size. A coupling is the size of eQVzz/h, for the isotope's tabulated quadrupole moment Q (Stone, IAEA, INDC(NDS)-0833, 2021). A site's number counts its element's sites in the structure's order.", "Spin–orbit coupling is left out, which can move the gradients at and beside Gd. In our tests it moved some heavy elements' by next to nothing, and Bi's in Bi₂Se₃ by over half.", "The gradient at Gd1 and Gd2 is less sure than the known error says: in our tests on three metals, Gd's was 0.4 to 1.6 times the measured one.", "The gradients are those of the magnetic state, whose order, uneven filling of the orbitals or slight distortion can give a site a gradient or an asymmetry that the structure's symmetry forbids. Where it makes a site's atoms differ, the largest is given. An NQR line leaves out the hyperfine field of that order, which would split it.", "The remaining notes are on the crystal's structure and ground state.", "The gap in r²SCAN is typically 20 to 30% too narrow, by our tests.", "r²SCAN can choose the wrong magnetic order, or give one to a crystal that really has none."], "caution": "Some of these results are doubtful; see the notes after them.", "values": {"sites": {"Gd1": {"Vzz_1e21_V_per_m2": 20.4, "asymmetry": 0.54, "isotope": "155Gd", "quadrupole_coupling_size_MHz": 625, "highest_NQR_line_MHz": 327}, "Gd2": {"Vzz_1e21_V_per_m2": -8.06, "asymmetry": 0.12, "isotope": "155Gd", "quadrupole_coupling_size_MHz": 247, "highest_NQR_line_MHz": 124}, "Si": {"Vzz_1e21_V_per_m2": 1.8, "asymmetry": 0.44}, "C": {"Vzz_1e21_V_per_m2": 3.07, "asymmetry": 0.09}, "O1": {"Vzz_1e21_V_per_m2": 4.03, "asymmetry": 0.28, "Vzz_axis": "towards a neighbouring Si", "isotope": "17O", "quadrupole_coupling_size_MHz": 2.49, "highest_NQR_line_MHz": 0.736}, "O2": {"Vzz_1e21_V_per_m2": 11.8, "asymmetry": 0.91, "Vzz_axis": "towards a neighbouring C", "isotope": "17O", "quadrupole_coupling_size_MHz": 7.33, "highest_NQR_line_MHz": 1.97}, "O3": {"Vzz_1e21_V_per_m2": 3.59, "asymmetry": 0.21, "Vzz_axis": "towards a neighbouring Si", "isotope": "17O", "quadrupole_coupling_size_MHz": 2.22, "highest_NQR_line_MHz": 0.661}, "O4": {"Vzz_1e21_V_per_m2": 13.0, "asymmetry": 0.97, "Vzz_axis": "towards a neighbouring C", "isotope": "17O", "quadrupole_coupling_size_MHz": 8.03, "highest_NQR_line_MHz": 2.14}, "O5": {"Vzz_1e21_V_per_m2": 4.87, "asymmetry": 0.67, "Vzz_axis": "towards a neighbouring Si", "isotope": "17O", "quadrupole_coupling_size_MHz": 3.02, "highest_NQR_line_MHz": 0.842}, "O6": {"Vzz_1e21_V_per_m2": 4.84, "asymmetry": 0.55, "Vzz_axis": "towards a neighbouring Si", "isotope": "17O", "quadrupole_coupling_size_MHz": 3.0, "highest_NQR_line_MHz": 0.854}, "O7": {"Vzz_1e21_V_per_m2": 12.5, "asymmetry": 0.9, "Vzz_axis": "towards a neighbouring C", "isotope": "17O", "quadrupole_coupling_size_MHz": 7.73, "highest_NQR_line_MHz": 2.08}}}, "structure": {"cell": {"a": 6.538, "b": 6.629, "c": 6.749, "alpha": 95.47, "beta": 116.58, "gamma": 92.09}, "sites": [["Gd", "2i", 0.2382, 0.3371, 0.3061], ["Gd", "2i", 0.249, 0.0878, 0.7965], ["Si", "2i", 0.2391, 0.8444, 0.2619], ["C", "2i", 0.3076, 0.591, 0.7669], ["O", "2i", 0.0129, 0.254, 0.9291], ["O", "2i", 0.1607, 0.7182, 0.7512], ["O", "2i", 0.1675, 0.0168, 0.4096], ["O", "2i", 0.236, 0.4082, 0.6646], ["O", "2i", 0.3792, 0.6736, 0.4118], ["O", "2i", 0.3814, 0.9685, 0.1592], ["O", "2i", 0.4772, 0.3555, 0.1211]], "relaxed_in": "r²SCAN", "starting_structure": "a guess, made by putting other elements into another crystal's structure, and relaxing or resizing it with learned potentials"}, "ground_state": {"method": "r²SCAN", "program": "dft", "energy_above_hull_meV_per_atom": 0, "magnetic_order": "antiferromagnetic"}, "notes_on_the_results": {"notes": ["By Löwdin's projections, O2's p orbital along the axis of Vzz holds 1.42 electrons, and the two across it 1.71 each on average; O4's p orbital along the axis of Vzz holds 1.41 electrons, and the two across it 1.73 each on average; O7's p orbital along the axis of Vzz holds 1.42 electrons, and the two across it 1.72 each on average. These counts move charge from anions to cations, so they compare only between sites with like neighbours, and to about 0.03 electron. In our tests such counts followed large changes of a gradient, but not always those of about 10%.", "Where the asymmetry is near 1, Vzz's sign and axis say little."]}, "run_times": {"this_property": ["r²SCAN single point with electric field gradients (22 atoms, 168 k-points, spin-polarised): 3.5 min on 16 vCPUs (Intel Xeon).", "r²SCAN single point (22 atoms, 168 k-points, spin-polarised): 4.4 min on 16 vCPUs (Intel Xeon).", "Together these used 2.1 vCPU-hours."]}}